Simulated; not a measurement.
{"formula": "MgPt(BO3)2", "space_group": "R-3", "property": "lattice thermal conductivity", "of": {"temperature_K": 600}, "method": {"name": "the phonons' Boltzmann equation with three-phonon, four-phonon and isotope scattering, and wave-like tunnelling between branches, on forces from r²SCAN", "program": "The DFT code, phono3py 4.13 and FourPhonon 1.3, with our own scripts for the force constants", "known_error": "In our test of r²SCAN near 300 K on 44 crystals that are bonded in three dimensions, it lay typically 13% above single crystals' measured values and 50% above polycrystals', and one in ten was off by a factor of 2."}, "notes": ["The conductivity is a mean over directions, for the perfect lattice as it is at 0 K, whether or not that survives to this temperature.", "The force constants were fitted to the forces in 142 randomly displaced supercells, with Born charges found by perturbation theory with r²SCAN.", "The strongest bonds set the cubic forces' share, which says little of a loosely held atom.", "The carriers' medians are weighted by the heat that each mode carries, and that of the free path needn't be the product of the other two. These medians follow whichever modes still carry the heat, so more scattering can raise them.", "The carriers' speed along a direction is only its part that way, and the figures that name no direction are of the mean.", "Branches are counted from the lowest at each wavevector.", "The phonons' mesh has 1,089 wavevectors, and a listed mode's share of the heat is that of all its equivalent wavevectors together. The modes nearest Γ also stand for the longer waves that the mesh misses, so their shares, and those of the lowest frequencies, depend on the mesh.", "Tunnelling between branches is in the conductivity, and is left out of the shares of the heat and of the medians.", "The crystal is taken as perfectly ordered, and any mixing of its elements on one kind of site, as in a solid solution, would usually lower the conductivity, and greatly if their masses differ widely.", "Wavevectors q are in the reciprocal axes of the conventional cell.", "The values leave out spin–orbit coupling.", "The remaining notes are on the crystal's structure and ground state.", "In our tests on compounds of Rh, Ir, Pd, Pt or Au with oxygen or a halogen, the gap in r²SCAN was typically 30 to 50% narrower than HSE06's, which may itself be too wide."], "values": {"conductivity_W_per_m_K": 12, "conductivity_by_axis_W_per_m_K": {"a": 14, "b": 14, "c": 7.0}, "isotopically_pure_conductivity_W_per_m_K": 12, "conductivity_in_100_nm_grains_W_per_m_K": 8.0, "conductivity_by_axis_within_one_100_nm_grain_W_per_m_K": {"a": 9.7, "b": 9.7, "c": 4.7}, "frequency_below_which_heat_is_carried_in_100_nm_grains_cm-1": {"50%": 112, "90%": 285}, "percent_of_heat_by_the_lowest_three_branches_in_100_nm_grains": 81, "lattice_thermal_diffusivity_mm2_per_s": 3.2, "isochoric_heat_capacity_MJ_per_m3_K": 3.75, "heat_carriers": {"median_free_path_nm": 38, "median_speed_km_per_s": 3.6, "median_lifetime_ps": 9.6, "percent_of_heat_capacity_that_carries_half_the_heat": 1.2}, "heat_carriers_along_the_best_direction": {"median_speed_km_per_s": 2.9, "median_lifetime_ps": 9.7, "percent_of_heat_capacity_that_carries_half_the_heat": 0.72}, "heat_carriers_along_the_worst_direction": {"median_speed_km_per_s": 2.0, "median_lifetime_ps": 9.4, "percent_of_heat_capacity_that_carries_half_the_heat": 0.58}, "frequency_below_which_heat_is_carried_cm-1": {"50%": 98, "90%": 244}, "percent_of_heat_by_frequency_cm-1": {"0 to 50": 15, "50 to 100": 36, "100 to 150": 28, "150 to 200": 8, "200 to 250": 4, "250 to 300": 4, "300 to 350": 3, "over 350": 3}, "percent_of_heat_by_branch": {"1": 21, "2": 37, "3": 29, "4": 3, "5": 2, "6": 1, "7 to 30": 8}, "modes_that_carry_the_most_heat": [{"branch": 2, "at": "q = (1/11, 0, 0)", "equivalent_wavevectors": 6, "frequency_cm-1": 35, "speed_km_per_s": 4.9, "lifetime_ps": 58, "percent_of_heat": 5.2}, {"branch": 3, "at": "q = (1/11, 0, 0)", "equivalent_wavevectors": 6, "frequency_cm-1": 58, "speed_km_per_s": 7.6, "lifetime_ps": 20, "percent_of_heat": 4.4}, {"branch": 3, "at": "q = (0, 0, 1/3)", "equivalent_wavevectors": 2, "frequency_cm-1": 43, "speed_km_per_s": 5.5, "lifetime_ps": 54, "percent_of_heat": 2.4}, {"branch": 2, "at": "q = (1/11, 0, 1/3)", "equivalent_wavevectors": 6, "frequency_cm-1": 38, "speed_km_per_s": 3.6, "lifetime_ps": 47, "percent_of_heat": 2.1}, {"branch": 2, "at": "q = (2/11, 0, 1/3)", "equivalent_wavevectors": 6, "frequency_cm-1": 67, "speed_km_per_s": 4.4, "lifetime_ps": 34, "percent_of_heat": 1.7}, {"branch": 1, "at": "q = (0, 1/11, 1/3)", "equivalent_wavevectors": 6, "frequency_cm-1": 40, "speed_km_per_s": 3.9, "lifetime_ps": 33, "percent_of_heat": 1.7}, {"branch": 3, "at": "q = (1/11, 1/11, 0)", "equivalent_wavevectors": 6, "frequency_cm-1": 98, "speed_km_per_s": 6.8, "lifetime_ps": 12, "percent_of_heat": 1.7}, {"branch": 3, "at": "q = (0, 1/11, 1/3)", "equivalent_wavevectors": 6, "frequency_cm-1": 66, "speed_km_per_s": 6.1, "lifetime_ps": 13, "percent_of_heat": 1.6}], "heat_capacity_weighted_anharmonic_linewidth_percent_of_frequency": 1.3, "cubic_forces_at_classical_thermal_displacements_percent_of_harmonic": 17, "four_phonon_percent_of_heat_carrying_phonons_scattering": 8, "tunnelling_percent_of_conductivity": 3}, "structure": {"cell": {"a": 4.661, "c": 14.709}, "sites": [["Mg", "3a", 0, 0, 0], ["Pt", "3b", 0, 0, 0.5], ["B", "6c", 0, 0, 0.2441], ["O", "18f", 0.0046, 0.2971, 0.2469]], "relaxed_in": "r²SCAN", "starting_structure": "a calculated one, made by putting other elements into a structure from the Materials Project or the Crystallography Open Database and relaxing it with the learned potential PET-OMat"}, "ground_state": {"method": "r²SCAN", "program": "dft", "energy_above_hull_meV_per_atom": 1, "magnetic_order": "none"}, "notes_on_the_results": {"notes": ["The conductivity would be 9% higher without four-phonon scattering, and unchanged in the relaxation-time approximation.", "Our own correction for the longest sound waves, which phono3py's mesh samples poorly, gives 10% of the conductivity.", "The grains' walls are taken to scatter every phonon. The conductivity in grains includes 0.36 W/(m K) of tunnelling, which was calculated again with the walls' scattering added to the modes' widths. The values by axis within one grain include tunnelling.", "Tunnelling isn't calculated again for the mean values without four-phonon scattering and with one isotope of each element, but is held at 0.36 W/(m K).", "By the fitted force constants, the lowest optical mode at Γ is 259 cm⁻¹, with 72% of its kinetic energy on O and 18% on Mg; and the lowest mode of the waves that double the cell, at q = (0, 0, 3/2), is 90 cm⁻¹, moving the atoms mostly perpendicular to c, with 70% of its kinetic energy on Pt and 25% on O. A mode can be low because its atoms are heavy, so these shares needn't show which atom is held most loosely.", "A separate calculation of its harmonic spectrum, by frozen waves, found no imaginary mode at its own wavevectors."]}, "run_times": {"this_property": ["Drawing of randomly displaced supercells: 2 s on 4 vCPUs (AMD EPYC).", "r²SCAN single point, 146 runs: from 8 s (30 atoms, 9 k-points) to 25 s (50 atoms, 12 k-points) on 4 vCPUs (AMD EPYC), summing to 35 min.", "r²SCAN DFPT permittivity and Born charges with their ground state (10 atoms, 196 k-points, further k-points of its own for the field's response): 8 s on 16 vCPUs (AMD EPYC).", "phono3py and FourPhonon, phonon Boltzmann transport with three-phonon scattering and randomly sampled four-phonon processes, after a fit of force constants to given forces (10 atoms, 1,089 three-phonon q-points): 5.0 min on 16 vCPUs (AMD EPYC).", "Together these used 3.7 vCPU-hours."]}}